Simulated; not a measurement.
{"material": "amorphous Hf₇₄Y₁₅Si₁₁ oxynitride with 20% N", "nominal_atomic_percent": {"Hf": 26.91, "N": 12.73, "O": 50.91, "Si": 4.0, "Y": 5.45}, "how_its_cells_were_made": "The learned potential PET-MAD-S 1.6 cooled 6 melts of about 100 atoms (starting temperature 4200 to 4500 K) at 92 to 99 K/ps, with its pressure corrected to DFT's, to 45% of their starting temperature, and then to 300 K in a few ps. VASP, in r²SCAN+rVV10 without spin, then relaxed each glass's atoms and volume at 0 K. Springs kept the hot anions from pairing. So fast a quench leaves more disorder than a real glass has, and the composition may really crystallise or unmix.", "cells": 6, "density": {"method": "The volume that VASP's r²SCAN+rVV10 gave after the learned potential's quench.", "known_error": "It was 4% from the measured density (root mean square) in 45 oxide glasses and dense films.", "g_per_cm3": 8.34}, "thermal_conductivity": {"method": "Calculated by the harmonic theory of Allen and Feldman, in r²SCAN+rVV10 without spin, by our plane-wave PAW DFT code. That relaxed each cell's atoms again at its volume, to 0.003 eV/Å, and found its force constants by perturbation theory, at 500 eV and Γ. They were interpolated to 4×4×4 wavevectors, with the long-ranged forces of the Born charges. A mode's diffusivity sums its couplings to the others by the heat flux, and we gave that sum's delta function a Gaussian's standard deviation of 1.1 to 1.2 meV, which is four spacings of the lower half of the modes. The modes have Bose–Einstein statistics, and the structure is frozen at every temperature. Anharmonicity, the long free paths of sound waves, any electrons' heat and a film's interfaces are left out.", "known_error": "It usually reads low, and it failed its check on films. For about 55 bulk oxide glasses at room temperature, it gave a median 0.8 of the measured value, and 0.65 to 1.1 for eight in ten. About a quarter of those were measured as diffusivities, which we multiplied by our own heat capacities. For 19 oxide and nitride films the median was 0.8 too, but that range was 0.5 to 1.6, and it predicted the changes between one laboratory's films no better than assuming none. In–Zn and In–Ga–Zn oxides read 0.45 to 0.75, and no oxide of Hf or Zr could be checked. Other temperatures are nearly unchecked, and the cold values can be much lower still, as Si₃N₄'s was at 100 K.", "numerical_tests": "In tests on three to fourteen oxide cells each, other k-points, a higher cutoff or HSE06 moved the value at 300 K by under 2%. Twice the atoms moved Al₂O₃'s by 2%, and SiO₂'s by −1 ± 8%. VASP's force constants, with our own sum, agreed within 3% in two cells.", "at_300_k_w_per_m_k": 0.767, "its_standard_error_over_the_cells": 0.01, "by_cell_at_300_k_w_per_m_k": {"1": 0.759, "2": 0.756, "3": 0.759, "4": 0.772, "5": 0.825, "6": 0.731}, "thermal_diffusivity_at_300_k_mm2_per_s": 0.317, "by_temperature_w_per_m_k": {"100 K": 0.393, "150 K": 0.532, "200 K": 0.636, "250 K": 0.712, "300 K": 0.767, "400 K": 0.836, "500 K": 0.874, "600 K": 0.898}}, "minimum_thermal_conductivity": {"method": "Cahill and Pohl's formula, for comparison, with the speeds of sound from Voigt's averages of VASP's r²SCAN+rVV10 elastic constants. For those a learned potential proposed how the ions follow a strain.", "known_error": "For about 75 oxides and nitrides, the value at 300 K was a median 1.0 times the measured one, and 0.7 to 1.6 for eight in ten. Such cells' Young's moduli average about a fifth under the measured ones, so the speeds are probably a tenth low.", "longitudinal_and_transverse_speeds_km_per_s": [4.91, 2.55], "at_300_k_w_per_m_k": 0.92, "at_high_temperature_w_per_m_k": 1.0}, "thermodynamics": {"method": "Our harmonic sums over the same r²SCAN+rVV10 modes of our DFT code, at constant volume.", "known_error": "They weren't checked against measurements. They leave out anharmonicity, expansion, the glass transition and the configurational entropy.", "heat_capacity_j_per_g_k": {"100 K": 0.124, "150 K": 0.183, "200 K": 0.229, "250 K": 0.264, "300 K": 0.29, "400 K": 0.324, "500 K": 0.344, "600 K": 0.357}, "vibrational_entropy_at_300_k_j_per_k_and_mole_of_atoms": 20.0, "zero_point_energy_mev_per_atom": 70.6}, "vibrations": {"method": "Our sums over the same harmonic r²SCAN+rVV10 modes and Allen–Feldman diffusivities of our DFT code, with the cells pooled. A participation ratio is 1 where all atoms share a mode's energy equally.", "known_error": "They weren't checked against measurements. In four cells of various glasses, VASP's wavenumbers agreed within about 5 cm⁻¹ (root mean square). So small a cell describes the lowest band poorly, and overstates a localised mode's participation ratio.", "columns": ["per cent of the modes", "their mean diffusivity in mm²/s", "per cent of the conductivity at 300 K", "their mean participation ratio at Γ", "per cent of the infrared intensity at Γ, by the Born charges of every cell"], "by_wavenumber_per_cm": {"0 to 100": [10.0, 0.529, 22.3, 0.23, 0.9], "100 to 200": [19.5, 0.353, 27.9, 0.28, 4.7], "200 to 300": [14.8, 0.247, 13.8, 0.33, 15.3], "300 to 400": [12.8, 0.278, 12.0, 0.31, 22.4], "400 to 500": [12.5, 0.271, 9.9, 0.3, 18.6], "500 to 600": [11.9, 0.271, 7.9, 0.29, 17.2], "600 to 700": [7.0, 0.284, 4.0, 0.24, 6.9], "700 to 800": [4.9, 0.181, 1.5, 0.16, 4.4], "800 to 900": [3.7, 0.107, 0.5, 0.09, 4.3], "900 to 1000": [2.1, 0.077, 0.2, 0.05, 3.7], "1000 to 1100": [0.7, 0.032, 0.0, 0.03, 1.7]}}, "dielectric_response": {"method": "Perturbation theory in r²SCAN+rVV10 by our DFT code, on a shifted 2×2×2 mesh, with the ions' part from the harmonic modes at Γ. One soft mode can dominate that part in a cell, so these are medians over every cell.", "known_error": "These weren't themselves checked against measurements. In 356 oxide cells both constants were a median 2% above those of a method in VASP, whose static constant erred by about 25% against measured oxides. That one was 1.6 to 1.8 times too high for five of nine films with much La or Zr, and only 0.4 to 0.6 of the four highest measured constants, those of Nb₂O₅, SrTa₂O₆, LaLuO₃ and a bismuth borate.", "electronic_dielectric_constant": 4.65, "static_dielectric_constant": 19.8, "mean_born_charges_e": {"Hf": 4.82, "N": -2.99, "O": -2.49, "Si": 3.41, "Y": 3.99}}, "run_times": ["r²SCAN+rVV10 relaxation, perturbation theory with a field and Allen–Feldman sums in our DFT code, 6 runs (99 to 102 atoms): 719 to 874 s each on 16 vCPUs (AMD EPYC)."]}